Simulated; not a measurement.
{"formula": "V6IrSn", "space_group": "Pm-3", "property": "Bader charges", "method": {"name": "r²SCAN, with Bader's analysis of the density", "program": "our DFT code", "known_error": "In our tests on over 100 crystals, our DFT code's and VASP's mean charges of an element differed by 0.01 e in the median, and by about 0.3 e at most, in perchlorates, where our DFT code's match a calculation with all the electrons."}, "notes": ["A Bader charge is not an oxidation state: in a salt it's usually smaller, and in an alloy it also counts how the atoms share the space.", "Our own script averages the atoms' charges, and gives any maximum of the density on a bond between two like atoms of a non-metal or metalloid to those atoms.", "Electrons between the atoms, as in an electride, count as an atom's unless the density has a maximum there.", "The values leave out spin–orbit coupling."], "structure": {"cell": {"a": 4.842}, "sites": [["V", "6f", 0.2383, 0, 0.5], ["Ir", "1a", 0, 0, 0], ["Sn", "1b", 0.5, 0.5, 0.5]], "relaxed_in": "r²SCAN", "starting_structure": "a calculated one, made by putting other elements into a structure from the Materials Project or the Crystallography Open Database and relaxing it with the learned potential PET-OMat"}, "values": {"mean_charges_e": {"V": 0.6, "Ir": -2.39, "Sn": -1.23}, "mean_basin_volumes_Å3": {"V": 11.5, "Ir": 23.1, "Sn": 21.4}}, "ground_state": {"method": "r²SCAN", "program": "our DFT code", "energy_above_hull_meV_per_atom": 68, "magnetic_order": "none"}, "run_times": {"this_property": ["Our DFT code, r²SCAN single point with Bader charges (8 atoms, 864 k-points): 20 s on 4 vCPUs (AMD EPYC)."]}}